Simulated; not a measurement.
{"title": "On CoCl₂(10-14) with one added CoCl₂ unit, one Co atom takes 1 CH₃CN", "sort": "ligand addition", "process": "A model of a step in thermal atomic layer etching. Materials and reagents are varied systematically, so this pair needn't be a known or workable etch.", "surface": "CoCl₂(10-14) with one added CoCl₂ unit. The reacting atom is the added Co. As prepared it has 4 Cl as neighbours, of which 1 Cl is terminal. But the starting surface here is a rebuilt form that a search found, 0.15 eV below the prepared one in r²SCAN+rVV10, in which the Co atom has moved 2.9 Å and has 4 Cl as neighbours.", "notation": "Each energy is that of its equation's right side less the left, so it's negative where energy is released. What isn't in square brackets is a gas.", "series": [{"series": "On chlorides, heavier halides and chlorinated surfaces, a metal atom takes 1 CH₃CN", "what_changes": "the surface", "here": "CoCl₂(10-14) with one added CoCl₂ unit"}, {"series": "On CoCl₂(10-14) with one added CoCl₂ unit, one Co atom takes 1 of a neutral base", "what_changes": "the ligand", "here": "CH₃CN"}, {"series": "On CoCl₂(10-14) with one added CoCl₂ unit, one Co atom takes one CH₃CN after another", "what_changes": "their number", "here": 1}], "method": {"slab": "The slab was cut from the crystal, at r²SCAN+rVV10's lattice, as a stoichiometric and nonpolar one whose ending the learned potential PET-MAD chose. Both its sides were relaxed in r²SCAN+rVV10 before its lowest atoms were held. One formula unit was then put on top, in the lowest place that the potential found, as a model of a rough surface. Its ions start in high spin, all parallel. The searches for lower electronic states keep that order, and no Hubbard U is used. For this record DFT relaxed all but the 18 held atoms of the slab's 75 (Co₂₅Cl₅₀), in a periodic cell of 12.70 by 12.70 Å at 67° (1.49 nm²) that is 30 Å high.", "dft": "Plane-wave PAW DFT in our DFT code, with a cutoff of 570 eV (around which the plane waves fade out), the Γ point alone, Gaussian smearing of 0.02 eV and a dipole correction. Each gas is one molecule in a box, at the same cutoff. Structures were converged on r²SCAN+rVV10's own forces, to 0.03 eV/Å unless a doubt says otherwise, by our optimiser, in which a learned potential only chooses the next point. Each energy is then a single point with a search for lower electronic states, magnetic ones included. The values in HSE06-D3(BJ), rev-vdW-DF2, RPBE and ωB97M-V are such single points on r²SCAN+rVV10's structures, and not those methods' own minima or saddles. RPBE has no dispersion term, so can put a state that dispersion binds, as it does a large adsorbed molecule, far too high.", "search": "Each changed surface was searched with the potential PET-MAD-S 1.6, learned from r²SCAN without spin, with D3(BJ) added, in 144 to 480 relaxations from random starts, short hot dynamics, ligands placed anew and hops of anions. That potential was shown Mg in place of Co, and Zn for the reacting atom. The lowest forms were then annealed and ranked again by a second learned potential, for further starts. Only forms in which every ligand is whole and bonded to the reacting atom, and no other metal atom has moved by over 1.6 Å, were counted. Those counts include a deeper search, from new starts and with more moves of anions, for the surface without its Co atom and 2 Cl. The vacancy was also searched without the limit on moves, which gained 0.1 eV at most. More starts were then made from these states' forms and their relatives' (with other ligands, or more or fewer, on this slab or a like one), and most were first relaxed and ranked with a second learned potential. Such a start led DFT to the given form of [the starting surface]. This record's counts and times leave out that ranking, and the starts that weren't kept. Molecules' shapes and spins were searched with the learned potential OrbMol-v2. DFT relaxed the lowest one or few of each, and its own lowest is given. A lower form may exist.", "crystal": "The bulk crystal is CoCl₂ in the space group R-3m, relaxed in r²SCAN+rVV10, with a 7×7×7 mesh of k-points. It starts as a ferromagnet, and its largest moment in μB ends at 2.7 in HSE06-D3(BJ), 2.5 in RPBE, 2.5 in rev-vdW-DF2, 2.6 in r²SCAN+rVV10 and 2.7 in ωB97M-V."}, "known_errors": ["This sort of step hasn't been checked against measurements on surfaces.", "A search with twice the effort and another seed led DFT to a form of one of the changed surfaces over 0.1 eV lower in 11 of 46 repeated cases (by up to 1.33 eV). Those repeats were made without any deeper search. On halides, slabs with 1.5 to 2.1 times the atoms changed 12 cases' energies by 0.076 eV on average (2.1% of their mean size), and by at most 0.22. VASP, on the same structures and where it found the same total moments, changed 26 cases' energies by 0.035 eV on average (1.3% of their mean size), and by at most 0.18. A finer k-mesh changed 24 cases' energies by 0.007 eV on average (0.2% of their mean size), and by at most 0.08.", "With two or more ligands on the atom, one search alone can miss a far lower form. ", "Molecules and crystals passed our check of the changes between like cases, against measured or tabulated enthalpies, which include the vibrations that these energies lack. r²SCAN+rVV10's mean errors, with their shares of the enthalpies' mean size, were 0.17 eV (5%) for 19 sublimations of halides, 0.10 eV (9%) for 13 gaseous dimers and adducts, 0.31 eV (33%) for 9 gas reactions that each exchange two to four F for Cl (half of it from InF₃ alone) and 0.33 eV (35%) for 4 reactions that form gaseous acetylacetonates. In the first two groups its values mostly lie above the enthalpies. On r²SCAN+rVV10's structures the four shares were 4, 8, 50 and 52% in HSE06-D3(BJ); 11, 10, 39 and 46% in rev-vdW-DF2; 43, 42, 41 and 53% in RPBE; 4, 5, 35 and 24% in ωB97M-V.", "Energies are electronic ones, extrapolated to no smearing, with no zero-point, thermal or entropy terms and no spin–orbit coupling. They hold for this slab and coverage, and the slab's size wasn't varied for this case.", "These are differences between minima. No barrier was calculated, nor any decomposition of the ligands, and each gas is the one written molecule, though some would condense or form larger ones."], "values": [{"quantity": "energy to take up the last ligand", "definition": "[the starting surface] + CH₃CN → [the surface with 1 CH₃CN on its Co atom]", "eV": {"r²SCAN+rVV10": -1.53, "HSE06-D3(BJ)": -1.58, "rev-vdW-DF2": -1.3, "RPBE": -0.84, "ωB97M-V": -1.6}, "agreement": "The 4 methods with dispersion agree on the sign, and span 0.30 eV, or 20% of r²SCAN+rVV10's value. RPBE, without dispersion, has the same sign as r²SCAN+rVV10."}, {"quantity": "energy for the atom to leave with its ligands", "definition": "[the surface with 1 CH₃CN on its Co atom] → [the surface without its Co atom and 2 Cl] + CoCl₂(CH₃CN)", "eV": {"r²SCAN+rVV10": 2.07, "HSE06-D3(BJ)": 2.03, "rev-vdW-DF2": 1.76, "RPBE": 0.49, "ωB97M-V": 2.1}, "agreement": "The 4 methods with dispersion agree on the sign, and span 0.34 eV, or 16% of r²SCAN+rVV10's value. RPBE, without dispersion, has the same sign as r²SCAN+rVV10."}, {"quantity": "energy for the atom to leave as its plain halide", "definition": "[the starting surface] → [the surface without its Co atom and 2 Cl] + CoCl₂", "eV": {"r²SCAN+rVV10": 1.56, "HSE06-D3(BJ)": 1.38, "rev-vdW-DF2": 1.44, "RPBE": 0.37, "ωB97M-V": 1.33}, "agreement": "The 4 methods with dispersion agree on the sign, and span 0.23 eV, or 15% of r²SCAN+rVV10's value. RPBE, without dispersion, has the same sign as r²SCAN+rVV10."}, {"quantity": "energy of the whole removal from this site", "definition": "[the starting surface] + CH₃CN → [the surface without its Co atom and 2 Cl] + CoCl₂(CH₃CN)", "eV": {"r²SCAN+rVV10": 0.54, "HSE06-D3(BJ)": 0.45, "rev-vdW-DF2": 0.47, "RPBE": -0.35, "ωB97M-V": 0.49}, "agreement": "The 4 methods with dispersion agree on the sign, and span 0.09 eV, or 17% of r²SCAN+rVV10's value. RPBE, without dispersion, has the opposite sign to r²SCAN+rVV10."}, {"quantity": "energy of the whole removal from the bulk crystal", "definition": "[one Co atom's share of the bulk crystal] + CH₃CN → CoCl₂(CH₃CN)", "eV": {"r²SCAN+rVV10": 1.29, "HSE06-D3(BJ)": 1.42, "rev-vdW-DF2": 0.91, "RPBE": 0.05, "ωB97M-V": 1.54}, "agreement": "The 4 methods with dispersion agree on the sign, and span 0.63 eV, or 49% of r²SCAN+rVV10's value. RPBE, without dispersion, has the same sign as r²SCAN+rVV10."}], "notes": ["With 1 CH₃CN, the Co atom has moved 3.8 Å from its place in the rebuilt surface.", "In rev-vdW-DF2 a slab has next to no gap where r²SCAN+rVV10 gives it one, so those values are less sure.", "HSE06-D3(BJ)'s values are less sure, since the program warned of the starting surface, the surface with 1 CH₃CN on its Co atom and the surface without its Co atom and 2 Cl (dispersion reference change).", "D3's coefficients for Co switch near these structures, by a step of about 0.05 eV for each such atom, so HSE06-D3(BJ)'s values, and any that build on them, are less sure."], "states": {"about": "All of these are r²SCAN+rVV10's, unless a key names another method. An atom's number is its place in the cell, and a bonded neighbour is any atom within about 1.3 times the sum of the covalent radii. Atoms' moments are Hirshfeld's. A slab's gap and edges are those of the whole thin slab at its k-points, surface states and underside included, so they aren't the material's own. Where a molecule has no bound empty level, its LUMO is a state of its box. The dipole is the whole cell's, and is positive where its positive end is on top. Numbers differ from state to state. Positions are those of the reacting atom, its ligands and their bonded neighbours, or of the atoms around a vacancy, with the vacuum along +z.", "each": [{"state": "the starting surface", "formula": "Co₂₅Cl₅₀", "other_starts_relaxed_by_dft_lie_higher_by_eV": [0.15], "bonded_neighbours_Å": {"Co73": "Cl74 2.19, Cl75 2.19, Cl63 2.30, Cl45 2.39"}, "bonds_that_tie_it_to_the_surface_Å": {"Co73": [2.19, 2.19, 2.3, 2.39]}, "bader_charges_e": {"Co73": 1.1}, "moments_muB": {"cell": 75.0, "Co73": 2.51, "sizes on the other Co": "2.62 to 2.64"}, "gap_eV": {"r²SCAN+rVV10": 1.24, "HSE06-D3(BJ)": 3.71}, "band_edges_from_the_vacuum_eV": {"r²SCAN+rVV10": {"highest_filled": -6.59, "lowest_empty": -5.35}, "HSE06-D3(BJ)": {"highest_filled": -7.79, "lowest_empty": -4.08}}, "dipole_e_Å": -0.15, "positions_Å": "Cl45 9.24 -4.32 13.93; Cl63 7.39 -1.58 14.16; Co73 8.33 -3.00 15.70; Cl74 10.11 -1.91 16.36; Cl75 6.64 -4.23 16.36"}, {"state": "the surface with 1 CH₃CN on its Co atom", "formula": "Co₂₅C₂H₃NCl₅₀", "other_starts_relaxed_by_dft_lie_higher_by_eV": [0.39, 0.39, 0.4], "bonded_neighbours_Å": {"Co73": "N76 1.94, Cl53 2.22, Cl74 2.22, Cl62 2.29"}, "bonds_that_tie_it_to_the_surface_Å": {"Co73": [2.22, 2.22, 2.29]}, "ligands'_bonds_to_metal_atoms_Å": ["CH₃CN: N76–Co73 1.94"], "rise_from_its_starting_place_Å": 0.41, "bader_charges_e": {"Co73": 1.22, "N76": -1.39, "sum over the ligands": 0.05}, "moments_muB": {"cell": 75.0, "Co73": 2.57, "sizes on the other Co": "2.62 to 2.64"}, "gap_eV": {"r²SCAN+rVV10": 1.52, "HSE06-D3(BJ)": 3.86}, "band_edges_from_the_vacuum_eV": {"r²SCAN+rVV10": {"highest_filled": -5.95, "lowest_empty": -4.43}, "HSE06-D3(BJ)": {"highest_filled": -6.9, "lowest_empty": -3.04}}, "dipole_e_Å": 0.58, "positions_Å": "Cl53 12.58 0.24 16.33; Cl62 10.22 0.50 13.85; Co73 10.38 0.16 16.11; Cl74 9.65 -1.94 16.30; N76 9.10 1.44 16.81; C77 8.18 2.11 16.90; C78 7.01 2.94 17.02; H79 6.68 2.99 18.05; H80 7.24 3.95 16.66; H81 6.21 2.52 16.40"}, {"state": "CH₃CN", "formula": "C₂H₃N", "bader_charges_e": {"N1": -1.26}}, {"state": "the surface without its Co atom and 2 Cl", "formula": "Co₂₄Cl₄₈", "other_starts_relaxed_by_dft_lie_higher_by_eV": [1.27], "bonded_neighbours_Å": {"Cl62": "Co15 2.32, Co17 2.32", "Cl45": "Co7 2.42, Co17 2.49, Co15 2.49", "Co17": "Cl62 2.32, Cl63 2.32, Cl47 2.35, Cl49 2.49, Cl45 2.49", "Co15": "Cl62 2.32, Cl72 2.32, Cl44 2.35, Cl60 2.49, Cl45 2.49", "Cl72": "Co10 2.32, Co15 2.32", "Co10": "Cl61 2.32, Cl72 2.32, Cl58 2.35, Cl60 2.49, Cl59 2.49"}, "moments_muB": {"cell": 72.0, "sizes on the other Co": "2.62 to 2.64"}, "gap_eV": {"r²SCAN+rVV10": 1.56, "HSE06-D3(BJ)": 3.9}, "dipole_e_Å": 0.01, "positions_Å": "Co10 17.50 11.90 13.64; Co15 14.56 9.95 13.64; Co17 11.62 8.00 13.64; Cl45 14.06 7.51 13.74; Cl62 12.31 10.15 14.15; Cl72 15.25 12.10 14.15"}, {"state": "CoCl₂(CH₃CN)", "formula": "CoC₂H₃NCl₂", "other_starts_relaxed_by_dft_lie_higher_by_eV": [0.0], "bonded_neighbours_Å": {"Co1": "N4 1.95, Cl2 2.11, Cl3 2.13"}, "bader_charges_e": {"Co1": 1.16, "Cl2": -0.6, "Cl3": -0.61, "N4": -1.37}, "moments_muB": {"molecule": 3.0, "Co1": 2.54, "Cl2": 0.21, "Cl3": 0.2}, "homo_lumo_gap_eV": {"r²SCAN+rVV10": 1.57, "HSE06-D3(BJ)": 3.87}, "positions_Å": "Co1 8.15 7.05 10.18; Cl2 9.04 6.13 11.86; Cl3 6.20 7.42 9.41; N4 9.38 7.82 8.87; C5 10.06 8.29 8.07; C6 10.92 8.87 7.08; H7 10.41 9.72 6.61; H8 11.16 8.13 6.31; H9 11.84 9.22 7.54"}, {"state": "CoCl₂", "formula": "CoCl₂", "bonded_neighbours_Å": {"Co1": "Cl2 2.06, Cl3 2.06"}, "bader_charges_e": {"Co1": 1.06, "Cl3": -0.53}, "moments_muB": {"molecule": 3.0, "Co1": 2.58, "Cl2": 0.21, "Cl3": 0.21}}]}, "run_times": ["r²SCAN+rVV10 relaxation in our DFT code, with the learned potential PET-MAD choosing the steps, 11 runs (72 to 81 atoms): 349 to 2,364 s each on 16 vCPUs (AMD EPYC, AMD EPYC 9755, Intel Xeon).", "r²SCAN+rVV10 single point in our DFT code, with a search for lower electronic states, 11 runs (72 to 81 atoms): 265 to 940 s each on 16 vCPUs (AMD EPYC, AMD EPYC 9755, Intel Xeon, Intel Xeon 6975P-C).", "search for low forms with the learned potential PET-MAD and D3(BJ), 5 runs (72 to 81 atoms): 703 to 1,332 s each on 16 vCPUs (AMD EPYC, Intel Xeon).", "search for low forms with the learned potential PET-MAD and D3(BJ) (75 atoms): 936 s on 32 vCPUs (AMD EPYC).", "rev-vdW-DF2 single point in our DFT code, with a search for lower electronic states, 4 runs (72 to 81 atoms): 110 to 640 s each on 16 vCPUs (AMD EPYC, AMD EPYC 9755, Intel Xeon).", "RPBE single point in our DFT code, with a search for lower electronic states, 4 runs (72 to 81 atoms): 76 to 450 s each on 16 vCPUs (AMD EPYC, AMD EPYC 9755).", "HSE06-D3(BJ) single point in our DFT code, with a search for lower electronic states, 4 runs (72 to 81 atoms): 45 to 57 s each on one H100.", "ωB97M-V single point in our DFT code, with a search for lower electronic states, 3 runs (72 to 81 atoms): 131 to 149 s each on one H100.", "anneals by molecular dynamics, and relaxations with a learned potential, and not DFT, 3 runs (72 to 81 atoms): 70 to 110 s each on one shared H100.", "search for a molecule's low forms with the learned potential OrbMol-v2, 3 runs (3 to 9 atoms): 11 to 24 s each on 8 vCPUs (AMD EPYC).", "r²SCAN+rVV10 relaxation of a molecule in our DFT code, with the learned potential OrbMol-v2 choosing the steps, 4 runs (3 to 9 atoms): 18 to 454 s each on 16 vCPUs (AMD EPYC, Intel Xeon).", "r²SCAN+rVV10 single point of a molecule in our DFT code, with a search for lower electronic states, 2 runs (3 to 6 atoms): 62 to 79 s each on 8 vCPUs (AMD EPYC, Intel Xeon).", "rev-vdW-DF2 single point of a molecule in our DFT code, with a search for lower electronic states, 2 runs (3 to 6 atoms): 24 to 40 s each on 8 vCPUs (AMD EPYC).", "RPBE single point of a molecule in our DFT code, with a search for lower electronic states, 2 runs (3 to 6 atoms): 12 to 25 s each on 8 vCPUs (AMD EPYC).", "HSE06-D3(BJ) single point of a molecule in our DFT code, with a search for lower electronic states (6 atoms): 26 s on 8 vCPUs (AMD EPYC).", "a run of our DFT code that needed more memory (6 atoms): 226 s on 8 vCPUs (Intel Xeon).", "ωB97M-V single point of a molecule in our DFT code, with a search for lower electronic states, 2 runs (6 to 9 atoms): 77 to 988 s each on 16 vCPUs (AMD EPYC, Intel Xeon).", "ωB97M-V single point in our DFT code, with a search for lower electronic states (72 atoms): 126 s on one H200.", "r²SCAN+rVV10 single point of a molecule in our DFT code, with a search for lower electronic states, 2 runs (9 atoms): 113 to 193 s each on 16 vCPUs (AMD EPYC, AMD EPYC 9R45).", "rev-vdW-DF2 single point of a molecule in our DFT code, with a search for lower electronic states (9 atoms): 120 s on 16 vCPUs (Intel Xeon).", "RPBE single point of a molecule in our DFT code, with a search for lower electronic states (9 atoms): 37 s on 16 vCPUs (Intel Xeon).", "HSE06-D3(BJ) single point of a molecule in our DFT code, with a search for lower electronic states (9 atoms): 114 s on 16 vCPUs (AMD EPYC).", "HSE06-D3(BJ) single point of a molecule in our DFT code, with a search for lower electronic states (3 atoms): 17 s on one H200.", "ωB97M-V single point of a molecule in our DFT code, with a search for lower electronic states (3 atoms): 27 s on one H200.", "r²SCAN+rVV10 single point of the bulk crystal in our DFT code, with a search for lower electronic states (3 atoms): 8 s on 16 vCPUs (AMD EPYC).", "rev-vdW-DF2 single point of the bulk crystal in our DFT code, with a search for lower electronic states (3 atoms): 6 s on 16 vCPUs (AMD EPYC).", "RPBE single point of the bulk crystal in our DFT code, with a search for lower electronic states (3 atoms): 6 s on 16 vCPUs (AMD EPYC).", "HSE06-D3(BJ) single point of the bulk crystal in our DFT code, with a search for lower electronic states (3 atoms): 100 s on 16 vCPUs (AMD EPYC).", "ωB97M-V single point of the bulk crystal in our DFT code, with a search for lower electronic states (3 atoms): 30 s on one H200."]}